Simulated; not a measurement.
{"material": "amorphous Co₇₁P₁₈Y₁₁", "nominal_atomic_percent": {"Co": 71.0, "P": 18.0, "Y": 11.0}, "how_its_cells_were_made": "The learned potential PET-OMat-S 1.0 cooled 4 melts of about 100 atoms (starting temperature 1900 to 2000 K) at 21 to 22 K/ps, with its pressure corrected to DFT's, to 45% of their starting temperature, and then to 300 K in a few ps. VASP, in r²SCAN at one k-point, with collinear spin from a ferromagnetic start, then relaxed each glass's atoms and volume at 0 K. So fast a quench leaves more disorder than a real glass has, and the composition may really crystallise or unmix.", "cell": "Number 3 of 4. One cell's values scatter about the glass's.", "atoms_in_the_cell": {"Co": 71, "P": 18, "Y": 11}, "structure": {"method": "A learned potential's quench, relaxed in r²SCAN by VASP.", "cubic_cell_side_angstrom": 10.907, "positions_angstrom": {"Co": [[5.51, 9.86, 7.34], [6.77, 5.71, 0.4], [9.85, 0.37, 5.89], [5.88, 2.36, 9.88], [1.4, 9.35, 6.8], [7.43, 9.48, 10.72], [3.2, 5.1, 2.25], [5.15, 3.79, 0.62], [2.94, 2.21, 7.06], [0.87, 9.12, 4.43], [1.85, 7.53, 2.13], [7.62, 6.39, 7.62], [6.36, 8.3, 5.83], [5.66, 5.31, 2.38], [4.91, 10.72, 5.21], [8.05, 4.12, 6.69], [7.24, 1.02, 0.44], [3.26, 10.6, 10.43], [10.5, 6.36, 1.89], [9.94, 5.75, 6.43], [3.34, 4.48, 5.59], [0.95, 0.98, 6.82], [5.16, 7.24, 7.71], [1.67, 6.09, 0.31], [8.12, 8.28, 3.76], [1.62, 1.18, 9.2], [7.54, 3.81, 1.74], [7.99, 6.15, 2.68], [1.84, 3.58, 3.75], [3.36, 8.53, 8.47], [10.05, 2.74, 6.68], [2.64, 6.7, 6.88], [8.07, 6.28, 5.22], [10.64, 10.43, 8.4], [3.47, 1.99, 4.7], [4.19, 7.24, 2.89], [4.75, 1.07, 0.78], [7.33, 10.58, 5.13], [8.69, 7.98, 1.26], [2.6, 10.88, 5.45], [3.36, 6.23, 9.31], [5.55, 10.79, 9.51], [2.97, 2.37, 10.72], [5.74, 9.29, 3.55], [4.01, 3.7, 9.01], [2.22, 6.9, 4.36], [1.7, 9.76, 1.81], [6.73, 4.39, 4.24], [6.03, 5.49, 6.17], [3.39, 2.54, 2.27], [1.0, 5.14, 5.53], [7.93, 10.12, 2.32], [4.34, 6.77, 5.24], [7.05, 8.67, 8.54], [6.12, 4.77, 8.73], [3.35, 10.79, 7.7], [3.69, 0.26, 3.02], [6.21, 6.93, 3.97], [10.21, 6.91, 4.21], [6.29, 7.88, 1.58], [4.35, 6.59, 0.64], [10.49, 5.51, 10.39], [8.6, 7.13, 9.95], [4.05, 9.16, 1.46], [5.0, 8.57, 10.17], [3.16, 9.11, 3.85], [10.42, 8.78, 2.57], [8.9, 1.18, 3.6], [0.1, 8.03, 0.4], [3.74, 8.81, 6.13], [2.51, 8.26, 10.73]], "P": [[8.87, 5.42, 0.84], [9.45, 10.07, 4.09], [5.98, 10.23, 1.29], [0.68, 7.35, 5.95], [2.26, 0.88, 1.21], [6.36, 6.89, 9.62], [4.0, 1.53, 8.97], [3.09, 4.52, 10.86], [4.15, 5.14, 7.47], [9.12, 9.16, 9.28], [8.93, 2.08, 1.63], [1.08, 5.44, 3.11], [1.28, 2.95, 5.74], [9.47, 5.43, 8.48], [4.44, 3.89, 3.8], [8.18, 1.97, 5.55], [1.66, 9.85, 9.12], [10.46, 1.71, 8.75]], "Y": [[9.17, 8.64, 6.5], [8.42, 3.37, 9.94], [6.2, 1.64, 3.14], [10.22, 10.88, 0.34], [0.61, 3.43, 1.01], [1.24, 4.09, 8.41], [0.78, 0.98, 3.65], [0.51, 7.4, 8.71], [5.58, 2.56, 6.65], [9.59, 4.01, 3.98], [7.95, 0.55, 8.1]]}}, "density": {"method": "The volume that VASP's r²SCAN gave after the learned potential's quench.", "known_error": "Against 31 measured amorphous metals it was 3% high on average, and its root-mean-square error in a change was 9%.", "g_per_cm3": 7.32}}